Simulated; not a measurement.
{"material": "amorphous HfSiO₄", "defect": "Ga in place of Si", "method": "These results are calculated by density functional theory, in the hybrid HSE06 unless a key names another functional. The film is modelled by 6 periodic cells, with no surface, which were chosen from 8 for a low energy, a wide gap and few dangling bonds. First the learned potential PET-MAD-S 1.6 quenched them from the melt at about 70 K/ps, with springs to keep hot anions from pairing. r²SCAN then aged each by keeping whichever of over 100 local disturbances lowered it, and r²SCAN+rVV10 relaxed it to zero stress. Plain r²SCAN then relaxed its atoms once more. Each site is a random Si atom of a cell. The film only relaxes about the defect, and isn't melted or annealed with it, so an impurity that was there during growth may be bonded otherwise. Our plane-wave PAW DFT code relaxed each charge at fixed volume and spin, first in r²SCAN (500 eV) from distorted starts and from the neighbouring charges' structures, and then in HSE06 (450 eV) from the best of those, at Γ. Spin–orbit coupling and zero-point motion are left out. Charged cells have Kumagai and Oba's correction, and vertical levels that of Gake et al., both in our own code, with the film's dielectric constants from perturbation theory in r²SCAN, at Γ in one to three of its cells.", "known_error": "In our tests, mostly on vacancies, H and main-group guests in oxides and nitrides, a site's thermodynamic level in HSE06 moved by 0.05 eV in VASP at the same structures (root mean square), by 0.2 in a cell four times as large, and by 0.2 with 60% more starts, which moved a mean of six sites by 0.1. Most hardly moved, and a few by 1 eV or more. Those starts moved HSE06's vertical levels by 0.4 eV, and formation energies in both HSE06 and r²SCAN by 0.2, apart from two sites in Si₃N₄. Where we compared them, HSE06's gaps of such cells lay from about 1.5 eV under measured ones (SiO₂ and AlN) to about 1 over (Nb₂O₅), so whether a level near an edge is in a real film's gap isn't settled.", "check_against_measurements": "In HSE06, eleven vertical levels in amorphous oxides were 0.9 eV from measured absorption, photoemission and detrapping energies (root mean square), which misses our bar of 0.6, though an absorption also has the attraction that these leave out. The error in a change was 1.2 eV, against 2.1 for predicting none. HSE06's thermodynamic levels in two silicate glasses failed against redox potentials in melts: under 80% of pairs were in order, and changes were worse than predicting none. A melt compensates each charge and these cells don't, and the errors follow the defect's charge, by about 1 eV for each unit.", "definitions": "A level is the Fermi level at which two relaxed charges are equal in energy, whatever barrier lies between them. A vertical level keeps the atoms of its first charge, and has no attraction between electron and hole. Each method's edges are its own highest filled and lowest empty levels of the same cell with nothing added. They can be tail states, and they and the film's own traps can lie on the miscoordinated atoms that a fast quench leaves. U is the level at which a charge gains an electron less that at which it loses one. It is given only at sites where every carrier is on or beside the defect, and the spin on the Ga changes in both steps with no bond between anions made or broken, so its mean needn't be the difference of the mean levels. A carrier counts as spread if under about half of it lies in a sphere of 15 atoms' volume. So small a cell can't hold a shallow, hydrogen-like state. A state with no unpaired electron is spin-restricted. Each method has its own state of each charge, which is the lowest that it found, except that one with a spread carrier has to be 0.7 eV lower to count, and one with a carrier trapped elsewhere 0.5 eV. Charges that weren't tried can be lower, as the film itself can trap further carriers. A bond is any contact within 0.45 Å of the covalent radii's sum that no third atom bridges at over 80°. Formation energies have the Fermi level at the method's own valence edge, and exchange atoms with α-Ga and Si. They leave out what the glass itself gained, where undoing the defect shows a gain. If the Ga held all the change, its formal valence would be the charge plus 4. An atom's spin or share is that in its Voronoi cell.", "charges_tried": ["0", "−1", "−2", "−3"], "site": "1 of 6", "place_angstrom": [4.74, 8.7, -0.11], "bonds_of_the_Si_that_was_there_in_r2scan": "O at 1.60, O at 1.61, O at 1.62, O at 1.65 Å", "the_host_cells_atoms_by_number_of_bonds_in_r2scan": {"Hf": {"5": 2, "6": 12, "7": 2, "8": 2}, "O": {"2": 36, "3": 31, "4": 5}, "Si": {"4": 17, "5": 1}}, "structure_before_relaxing_made_from_the_r2scan_host": {"lattice_angstrom": [[11.572, 0.355, 0.356], [0.357, 11.033, -0.283], [0.352, -0.285, 11.253]], "positions_angstrom": {"Hf1": [3.25, 3.2, 6.67], "Hf2": [8.77, 5.44, 6.01], "Hf3": [0.59, 6.2, 6.61], "Hf4": [2.67, 8.62, 6.15], "Hf5": [2.84, 6.57, 9.41], "Hf6": [0.67, 9.71, -0.12], "Hf7": [3.5, 2.41, 3.36], "Hf8": [0.32, 1.63, 1.77], "Hf9": [6.57, 3.13, 6.55], "Hf10": [3.47, 0.75, 0.31], "Hf11": [0.49, 3.52, 4.79], "Hf12": [5.27, 6.72, 6.67], "Hf13": [10.59, 7.65, 10.1], "Hf14": [1.68, 0.74, 9.2], "Hf15": [11.48, 4.37, 10.07], "Hf16": [1.31, 0.48, 5.88], "Hf17": [6.05, 4.79, 9.26], "Hf18": [9.54, 1.51, 6.75], "O19": [0.95, 11.45, 3.17], "O20": [2.25, 2.2, 5.0], "O21": [1.36, 9.3, 1.7], "O22": [9.23, 7.22, 6.86], "O23": [10.44, 0.63, 1.52], "O24": [2.72, 4.37, 1.02], "O25": [3.57, 7.61, -0.39], "O26": [12.03, 2.6, 9.55], "O27": [6.79, 7.86, 6.3], "O28": [2.51, 6.87, 7.48], "O29": [1.27, 7.74, 10.05], "O30": [8.77, 8.81, 4.76], "O31": [7.35, 1.3, 6.93], "O32": [4.82, 6.25, 8.56], "O33": [0.79, 5.78, 1.98], "O34": [4.19, 7.6, 5.08], "O35": [7.98, 6.93, 1.69], "O36": [8.7, 7.55, 10.51], "O37": [-0.24, 2.93, 3.08], "O38": [8.14, 6.01, 4.29], "O39": [10.87, 5.4, 5.78], "O40": [4.35, 8.7, 7.47], "O41": [11.38, 2.32, 6.17], "O42": [5.96, 10.83, 7.88], "O43": [2.33, 1.64, 7.45], "O44": [4.88, 3.63, 7.69], "O45": [1.59, -0.82, 7.57], "O46": [10.54, 9.04, 8.75], "O47": [7.94, 2.31, 10.97], "O48": [0.63, 8.27, 6.69], "O49": [7.37, 4.51, 2.29], "O50": [1.61, 0.21, 11.35], "O51": [9.88, 5.38, 2.55], "O52": [4.13, 5.16, 5.46], "O53": [1.75, 9.58, 4.54], "O54": [8.53, -0.8, 2.84], "O55": [9.13, 0.39, 5.13], "O56": [3.86, 10.68, 9.33], "O57": [8.26, 9.83, 7.06], "O58": [7.31, 3.33, 8.68], "O59": [2.26, 4.65, 9.83], "O60": [8.8, 3.46, 6.42], "O61": [4.78, 4.02, 10.45], "O62": [3.35, 6.24, 2.9], "O63": [3.01, 2.12, 10.37], "O64": [1.59, 4.37, 6.51], "O65": [11.44, 6.11, 8.83], "O66": [4.05, 9.95, 0.64], "O67": [9.31, 1.62, 8.73], "O68": [11.15, 5.99, 11.46], "O69": [11.04, 9.53, 3.81], "O70": [12.18, 10.65, 9.55], "O71": [4.76, 1.98, 5.74], "O72": [7.08, 1.96, 2.25], "O73": [11.33, 11.1, 6.94], "O74": [7.05, 5.64, 10.69], "O75": [2.15, 4.15, 3.54], "O76": [9.59, 4.01, 9.84], "O77": [5.38, 1.24, 0.36], "O78": [3.33, -0.32, 5.83], "O79": [6.33, 10.63, 5.29], "O80": [10.3, 9.41, 0.4], "O81": [6.86, 3.3, 4.59], "O82": [6.02, 8.14, 0.68], "O83": [4.99, 3.48, 2.77], "O84": [5.7, 8.91, 9.7], "O85": [4.37, 0.65, 3.6], "O86": [2.46, 1.77, 1.84], "O87": [7.9, 0.17, 0.53], "O88": [1.85, 6.72, 5.0], "O89": [11.48, 3.96, 0.87], "O90": [6.81, 5.27, 6.91], "Si91": [6.59, 3.31, 3.01], "Si92": [7.07, 10.86, 6.71], "Si93": [3.26, 3.67, 10.72], "Si94": [2.26, 5.2, 2.3], "Si95": [9.12, -0.37, 1.41], "Si96": [0.91, 9.81, 3.16], "Si97": [11.12, 5.43, 1.56], "Si98": [4.96, 9.76, 8.54], "Si99": [8.31, 8.41, 6.26], "Si100": [9.52, 10.05, 4.04], "Si101": [7.26, 7.19, 0.26], "Si102": [11.75, 9.94, 8.05], "Si103": [6.94, 1.49, 0.7], "Si104": [8.58, 2.77, 9.56], "Si105": [3.35, 6.29, 4.53], "Si106": [4.61, 0.39, 5.17], "Si107": [8.31, 5.74, 2.7], "Ga108": [4.74, 8.7, -0.11]}}, "gap_in_hse06_ev": 5.88, "gap_in_r2scan_ev": 4.72, "levels": [{"charges": "0/−1", "above_valence_edge_in_hse06_ev": 0.66, "below_conduction_edge_in_hse06_ev": 5.22, "above_valence_edge_in_r2scan_ev": 0.45, "notes_on_hse06": ["Here the spin changes on the atoms beside the Ga, and hardly on the Ga itself."]}, {"charges": "−1/−2", "above_valence_edge_in_hse06_ev": 4.95, "below_conduction_edge_in_hse06_ev": 0.93, "above_valence_edge_in_r2scan_ev": 4.03}, {"charges": "−2/−3", "above_valence_edge_in_hse06_ev": 3.78, "below_conduction_edge_in_hse06_ev": 2.1, "above_valence_edge_in_r2scan_ev": 2.91}, {"charges": "−1/−3", "above_valence_edge_in_hse06_ev": 4.37, "below_conduction_edge_in_hse06_ev": 1.51, "above_valence_edge_in_r2scan_ev": 3.47}], "vertical_levels": [{"from_charge": "0", "to_charge": "−1", "above_valence_edge_in_hse06_ev": 2.45, "below_conduction_edge_in_hse06_ev": 3.43}, {"from_charge": "−2", "to_charge": "−1", "above_valence_edge_in_hse06_ev": 2.64, "below_conduction_edge_in_hse06_ev": 3.24}, {"from_charge": "−2", "to_charge": "−3", "above_valence_edge_in_hse06_ev": 5.88, "below_conduction_edge_in_hse06_ev": 0.0, "notes_on_hse06": ["Here it lies within the conduction band."]}], "u_by_charge_in_hse06_ev": {"−2": -1.17}, "states_in_hse06": [{"charge": "0", "unpaired_electrons": 1, "carriers": "on or beside the defect", "lowest_of_the_charges_tried_at_fermi_levels": "below 0.66 eV", "formation_energy_in_r2scan_ev": 5.26, "bonds_of_the_added_Ga": "O at 1.75, O at 1.87, O at 1.88, O at 1.90 Å", "atoms_with_most_spin": [{"atom": "O66", "spin": 0.77, "from_the_added_atom_angstrom": 1.9, "bonds": "Ga at 1.88, Hf at 2.13 Å"}, {"atom": "O21", "spin": 0.18, "from_the_added_atom_angstrom": 3.2, "bonds": "Si at 1.63, Hf at 2.07 Å"}], "other_minima": [{"uncorrected_energy_over_this_in_hse06_ev": -0.49, "unpaired_electrons": 1, "carriers": "some trapped elsewhere in the film"}, {"uncorrected_energy_over_this_in_hse06_ev": 0.55, "unpaired_electrons": 1}], "unpaired_electrons_tried_in_either_method": [1], "starts": {"HSE06": 3, "r²SCAN": 17}, "largest_force_ev_per_angstrom": 0.035, "relaxed_positions_of_atoms_that_moved_over_0.15_angstrom": {"Hf3": [0.45, 6.21, 6.67], "Hf4": [2.57, 8.47, 5.99], "Hf5": [2.96, 6.74, 9.39], "Hf6": [0.61, 9.84, -0.2], "Hf7": [3.49, 2.71, 3.31], "Hf9": [6.55, 2.99, 6.62], "Hf10": [3.39, 0.88, 0.28], "Hf12": [5.26, 6.65, 6.52], "O21": [1.52, 9.39, 1.6], "O25": [3.16, 6.99, 0.38], "O27": [6.82, 7.74, 6.09], "O28": [2.28, 6.88, 7.58], "O30": [8.89, 8.75, 4.7], "O31": [7.26, 1.15, 7.17], "O33": [0.98, 6.03, 1.8], "O34": [4.02, 7.33, 5.07], "O35": [7.86, 6.74, 1.68], "O37": [-0.01, 3.09, 3.06], "O40": [4.27, 8.62, 7.3], "O42": [6.05, 10.28, 8.18], "O47": [7.78, 2.21, 10.94], "O48": [0.52, 8.27, 6.54], "O49": [7.73, 4.24, 2.38], "O51": [10.04, 5.6, 2.59], "O52": [4.11, 5.01, 5.57], "O59": [2.38, 4.78, 9.81], "O64": [1.53, 4.36, 6.65], "O65": [11.27, 6.1, 8.88], "O66": [3.72, 10.05, 1.03], "O69": [11.06, 9.62, 3.56], "O71": [4.77, 1.93, 6.0], "O72": [7.01, 1.83, 2.23], "O74": [6.91, 5.83, 10.61], "O75": [2.37, 4.4, 3.93], "O76": [9.55, 3.95, 10.05], "O77": [5.33, 1.01, 0.38], "O79": [6.19, 10.6, 5.47], "O81": [6.81, 3.12, 4.64], "O82": [6.09, 8.33, 0.72], "O83": [5.12, 3.59, 2.72], "O84": [4.42, 8.39, 9.79], "O85": [4.44, 0.97, 3.7], "O88": [1.73, 6.62, 5.05], "Si92": [6.99, 10.68, 6.89], "Si94": [2.59, 5.97, 1.57], "Si97": [11.27, 5.58, 1.57], "Si98": [4.67, 9.52, 8.59], "Si105": [3.12, 5.89, 4.46], "Ga108": [4.37, 8.41, 0.4]}}, {"charge": "−1", "unpaired_electrons": 0, "lowest_of_the_charges_tried_at_fermi_levels": "above 0.66 eV and below 4.37 eV", "formation_energy_in_r2scan_ev": 5.71, "correction_included_in_hse06_ev": 0.03, "bonds_of_the_added_Ga": "O at 1.76, O at 1.77, O at 1.92, O at 1.92 Å", "unpaired_electrons_tried_in_either_method": [0], "starts": {"HSE06": 2, "r²SCAN": 11}, "largest_force_ev_per_angstrom": 0.025, "relaxed_positions_of_atoms_that_moved_over_0.15_angstrom": {"Hf4": [2.58, 8.47, 5.99], "Hf5": [2.98, 6.74, 9.41], "Hf7": [3.51, 2.72, 3.29], "Hf12": [5.24, 6.63, 6.54], "O25": [3.2, 6.99, 0.37], "O27": [6.78, 7.75, 6.14], "O28": [2.35, 6.85, 7.57], "O29": [1.39, 7.86, 10.08], "O31": [7.26, 1.17, 7.21], "O33": [1.01, 6.04, 1.79], "O34": [4.03, 7.32, 5.05], "O35": [7.92, 6.75, 1.67], "O37": [0.0, 3.09, 3.07], "O40": [4.28, 8.63, 7.26], "O42": [6.05, 10.28, 8.17], "O49": [7.76, 4.26, 2.39], "O51": [10.08, 5.61, 2.6], "O52": [4.12, 5.0, 5.55], "O59": [2.38, 4.78, 9.83], "O66": [3.71, 10.07, 0.79], "O71": [4.8, 1.94, 5.99], "O74": [6.98, 5.77, 10.61], "O75": [2.38, 4.4, 3.92], "O76": [9.6, 4.0, 10.0], "O78": [3.29, -0.29, 5.67], "O79": [6.22, 10.62, 5.46], "O81": [6.84, 3.14, 4.64], "O82": [6.11, 8.27, 0.7], "O83": [5.15, 3.62, 2.72], "O84": [4.46, 8.35, 9.73], "O85": [4.48, 0.99, 3.68], "O88": [1.74, 6.61, 5.03], "O89": [11.57, 4.11, 0.89], "Si92": [6.99, 10.7, 6.9], "Si94": [2.63, 5.98, 1.55], "Si97": [11.3, 5.6, 1.57], "Si98": [4.67, 9.52, 8.57], "Si105": [3.13, 5.88, 4.45], "Si107": [8.46, 5.66, 2.7], "Ga108": [4.4, 8.49, 0.37]}}, {"charge": "−2", "unpaired_electrons": 1, "carriers": "on or beside the defect", "formation_energy_in_r2scan_ev": 9.73, "correction_included_in_hse06_ev": 0.33, "bonds_of_the_added_Ga": "O at 1.79, O at 1.85, O at 1.89, Hf at 2.97 Å", "atoms_with_most_spin": [{"atom": "Ga108", "spin": 0.34}, {"atom": "Hf5", "spin": 0.24, "from_the_added_atom_angstrom": 3.0, "bonds": "O at 2.02, O at 2.03, O at 2.09, O at 2.09, O at 2.12, Ga at 2.97 Å"}], "unpaired_electrons_tried_in_either_method": [1], "starts": {"HSE06": 1, "r²SCAN": 24}, "largest_force_ev_per_angstrom": 0.02, "relaxed_positions_of_atoms_that_moved_over_0.15_angstrom": {"Hf3": [0.56, 6.12, 6.8], "Hf4": [2.47, 8.5, 6.17], "Hf5": [2.92, 6.49, 9.53], "Hf6": [1.13, 9.63, -0.16], "Hf7": [3.41, 2.96, 3.04], "Hf10": [3.37, 0.71, 0.2], "Hf12": [5.13, 6.74, 6.61], "Hf13": [10.63, 7.68, 10.37], "Hf14": [1.63, 0.69, 8.94], "Hf16": [1.62, 0.53, 5.59], "O20": [2.4, 2.34, 4.85], "O21": [1.23, 9.21, 1.76], "O22": [9.07, 7.28, 6.79], "O23": [10.28, 0.97, 1.67], "O24": [2.81, 4.28, 1.18], "O25": [2.95, 6.74, 0.33], "O27": [6.63, 7.82, 6.03], "O28": [2.43, 6.76, 7.59], "O33": [0.94, 5.86, 1.9], "O34": [3.91, 7.44, 5.12], "O35": [7.74, 6.75, 1.82], "O36": [8.79, 7.62, 10.91], "O37": [0.09, 3.06, 3.08], "O39": [10.84, 5.35, 5.93], "O40": [4.23, 8.7, 7.34], "O42": [5.73, 10.91, 7.49], "O43": [2.4, 1.7, 7.33], "O45": [1.69, -0.65, 7.24], "O46": [10.29, 8.94, 8.92], "O47": [7.71, 2.17, 10.89], "O48": [0.52, 8.22, 6.89], "O49": [7.76, 4.22, 2.33], "O50": [1.47, 0.31, 11.21], "O51": [10.0, 5.55, 2.64], "O56": [3.79, 10.76, 9.13], "O57": [8.03, 9.79, 6.93], "O61": [4.77, 4.17, 10.47], "O62": [3.37, 6.41, 2.9], "O64": [1.56, 4.33, 6.67], "O65": [11.27, 6.07, 8.97], "O66": [3.28, 9.81, 0.21], "O69": [11.01, 9.56, 3.95], "O70": [12.31, 10.44, 9.38], "O71": [4.89, 2.08, 5.87], "O72": [6.96, 1.85, 2.2], "O73": [10.97, 10.9, 7.09], "O74": [7.07, 5.78, 10.6], "O75": [2.3, 4.53, 3.96], "O76": [9.56, 3.91, 10.12], "O77": [5.32, 0.92, 0.36], "O78": [3.48, -0.12, 5.32], "O79": [6.45, 10.89, 4.96], "O80": [10.58, 9.63, 0.4], "O83": [5.14, 3.78, 2.65], "O84": [5.77, 9.11, 9.46], "O85": [4.54, 1.32, 3.43], "O88": [1.64, 6.69, 5.11], "Si92": [6.99, 10.94, 6.5], "Si94": [2.54, 5.9, 1.62], "Si95": [9.25, -0.26, 1.4], "Si98": [4.89, 9.83, 8.34], "Si99": [8.13, 8.4, 6.11], "Si101": [7.16, 7.23, 0.38], "Si102": [11.4, 9.79, 8.15], "Si103": [6.87, 1.32, 0.67], "Si105": [3.05, 6.02, 4.49], "Si106": [4.76, 0.73, 4.89], "Ga108": [4.55, 8.55, -0.4]}}, {"charge": "−3", "unpaired_electrons": 0, "carriers": "on or beside the defect", "lowest_of_the_charges_tried_at_fermi_levels": "above 4.37 eV", "formation_energy_in_r2scan_ev": 12.65, "correction_included_in_hse06_ev": 0.84, "bonds_of_the_added_Ga": "O at 1.78, O at 1.85, Si at 2.39 Å", "unpaired_electrons_tried_in_either_method": [0, 2], "starts": {"HSE06": 1, "r²SCAN": 29}, "largest_force_ev_per_angstrom": 0.019, "relaxed_positions_of_atoms_that_moved_over_0.15_angstrom": {"Hf3": [0.56, 6.14, 6.79], "Hf4": [2.51, 8.51, 6.23], "Hf5": [2.88, 6.75, 9.62], "Hf6": [1.06, 9.47, -0.27], "Hf7": [3.37, 2.99, 3.06], "Hf13": [10.52, 7.61, 10.25], "Hf14": [1.72, 0.68, 9.06], "Hf16": [1.58, 0.52, 5.67], "O20": [2.37, 2.35, 4.89], "O22": [9.07, 7.28, 6.79], "O23": [10.3, 0.93, 1.61], "O24": [2.73, 4.27, 1.2], "O25": [3.02, 6.68, 0.32], "O27": [6.64, 7.82, 6.03], "O28": [2.42, 6.79, 7.6], "O29": [0.98, 7.38, 10.11], "O32": [4.82, 6.35, 8.69], "O33": [0.86, 5.89, 1.79], "O34": [3.93, 7.45, 5.15], "O35": [7.62, 6.89, 1.88], "O36": [8.66, 7.56, 10.82], "O37": [0.12, 3.02, 3.05], "O42": [5.79, 10.83, 7.54], "O45": [1.79, -0.66, 7.32], "O46": [10.24, 9.0, 8.88], "O48": [0.53, 8.25, 6.91], "O49": [7.66, 4.35, 2.35], "O51": [9.94, 5.6, 2.63], "O56": [3.98, 10.85, 9.24], "O57": [8.08, 9.81, 6.87], "O59": [2.12, 4.6, 9.94], "O62": [3.3, 6.42, 2.9], "O64": [1.52, 4.33, 6.68], "O65": [11.18, 6.05, 8.87], "O66": [2.76, 8.88, -1.13], "O68": [10.96, 5.87, 11.47], "O70": [12.3, 10.44, 9.41], "O71": [4.87, 2.07, 5.92], "O73": [11.08, 10.96, 7.07], "O75": [2.26, 4.55, 3.97], "O78": [3.44, -0.09, 5.31], "O79": [6.41, 10.88, 4.96], "O80": [10.46, 9.57, 0.37], "O82": [4.34, 10.07, 0.83], "O83": [5.09, 3.85, 2.68], "O84": [5.91, 9.05, 9.52], "O85": [4.56, 1.39, 3.46], "O88": [1.64, 6.73, 5.11], "Si92": [6.99, 10.92, 6.49], "Si94": [2.49, 5.9, 1.6], "Si95": [9.22, -0.27, 1.37], "Si99": [8.14, 8.39, 6.08], "Si101": [7.09, 7.2, 0.37], "Si102": [11.41, 9.82, 8.15], "Si105": [3.04, 6.04, 4.51], "Si106": [4.73, 0.76, 4.91], "Ga108": [5.39, 8.86, 0.04]}}]}